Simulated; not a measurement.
{"formula": "MgO", "space_group": "P6_3mc", "property": "lattice thermal conductivity", "of": {"temperature_K": 300}, "method": {"name": "the phonons' Boltzmann equation with three-phonon, four-phonon and isotope scattering, and wave-like tunnelling between branches, on forces from r²SCAN", "program": "The DFT code, phono3py 4.13 and FourPhonon 1.3, with our own scripts for the force constants", "known_error": "In our test of r²SCAN near 300 K on 44 crystals that are bonded in three dimensions, it lay typically 13% above single crystals' measured values and 50% above polycrystals', and one in ten was off by a factor of 2."}, "notes": ["The conductivity is a mean over directions, for the perfect lattice as it is at 0 K, whether or not that survives to this temperature.", "The force constants were fitted to the forces in 108 randomly displaced supercells, with Born charges found by perturbation theory with r²SCAN.", "The strongest bonds set the cubic forces' share, which says little of a loosely held atom.", "The carriers' medians are weighted by the heat that each mode carries, and that of the free path needn't be the product of the other two. These medians follow whichever modes still carry the heat, so more scattering can raise them.", "Branches are counted from the lowest at each wavevector.", "The phonons' mesh has 3,971 wavevectors, and a listed mode's share of the heat is that of all its equivalent wavevectors together. The modes nearest Γ also stand for the longer waves that the mesh misses, so their shares, and those of the lowest frequencies, depend on the mesh.", "The grains' walls are taken to scatter every phonon. The values by axis within one grain include tunnelling.", "Wavevectors q are in the reciprocal axes of the conventional cell.", "The remaining notes are on the crystal's structure and ground state.", "The gap in r²SCAN is typically 20 to 30% too narrow, by our tests."], "values": {"conductivity_W_per_m_K": 110, "conductivity_by_axis_W_per_m_K": {"a": 100, "b": 100, "c": 130}, "isotopically_pure_conductivity_W_per_m_K": 120, "conductivity_in_100_nm_grains_W_per_m_K": 61, "conductivity_by_axis_within_one_100_nm_grain_W_per_m_K": {"a": 53, "b": 53, "c": 76}, "frequency_below_which_heat_is_carried_in_100_nm_grains_cm-1": {"50%": 210, "90%": 373}, "percent_of_heat_by_the_lowest_three_branches_in_100_nm_grains": 66, "lattice_thermal_diffusivity_mm2_per_s": 43, "isochoric_heat_capacity_MJ_per_m3_K": 2.54, "heat_carriers": {"median_free_path_nm": 64, "median_speed_km_per_s": 5.0, "median_lifetime_ps": 11, "percent_of_heat_capacity_that_carries_half_the_heat": 8.8}, "frequency_below_which_heat_is_carried_cm-1": {"50%": 176, "90%": 325}, "percent_of_heat_by_frequency_cm-1": {"0 to 50": 5, "50 to 100": 16, "100 to 150": 18, "150 to 200": 20, "200 to 250": 17, "250 to 300": 11, "300 to 350": 5, "350 to 400": 3, "over 400": 5}, "percent_of_heat_by_branch": {"1": 21, "2": 29, "3": 25, "4": 10, "5": 9, "6": 3, "7 to 12": 2}, "modes_that_carry_the_most_heat": [{"branch": 3, "at": "q = (1/19, 0, 0)", "equivalent_wavevectors": 6, "frequency_cm-1": 52, "speed_km_per_s": 8.4, "lifetime_ps": 200, "percent_of_heat": 3.0}, {"branch": 3, "at": "q = (1/19, 0, 1/11)", "equivalent_wavevectors": 12, "frequency_cm-1": 72, "speed_km_per_s": 8.4, "lifetime_ps": 110, "percent_of_heat": 2.9}, {"branch": 2, "at": "q = (1/19, 0, 0)", "equivalent_wavevectors": 6, "frequency_cm-1": 30, "speed_km_per_s": 4.9, "lifetime_ps": 210, "percent_of_heat": 1.1}, {"branch": 2, "at": "q = (1/19, 0, 1/11)", "equivalent_wavevectors": 12, "frequency_cm-1": 39, "speed_km_per_s": 4.5, "lifetime_ps": 130, "percent_of_heat": 1.0}, {"branch": 1, "at": "q = (1/19, 0, 0)", "equivalent_wavevectors": 6, "frequency_cm-1": 27, "speed_km_per_s": 4.2, "lifetime_ps": 250, "percent_of_heat": 1.0}, {"branch": 3, "at": "q = (1/19, 1/19, 1/11)", "equivalent_wavevectors": 12, "frequency_cm-1": 105, "speed_km_per_s": 8.4, "lifetime_ps": 39, "percent_of_heat": 0.9}, {"branch": 3, "at": "q = (2/19, 1/19, 1/11)", "equivalent_wavevectors": 24, "frequency_cm-1": 148, "speed_km_per_s": 8.2, "lifetime_ps": 21, "percent_of_heat": 0.8}, {"branch": 3, "at": "q = (1/19, 1/19, 0)", "equivalent_wavevectors": 6, "frequency_cm-1": 89, "speed_km_per_s": 8.2, "lifetime_ps": 62, "percent_of_heat": 0.7}], "heat_capacity_weighted_anharmonic_linewidth_percent_of_frequency": 0.43, "cubic_forces_at_classical_thermal_displacements_percent_of_harmonic": 17, "four_phonon_percent_of_heat_carrying_phonons_scattering": 4, "tunnelling_percent_of_conductivity": 0}, "measured": ["Measured on MgO (cubic, Fm-3m): thermal conductivity 37.7 W/(m K) (311 K).", "Measured on MgO (Fm-3m): thermal conductivity 38 W/(m K) (ceramic, 298 K).", "Measured on MgO (Fm-3m): thermal conductivity 36 W/(m K) (approximate value).", "Measured on MgO (Fm-3m): thermal conductivity 53 W/(m K) (300 K, time-domain thermoreflectance).", "Measured on MgO (Fm-3m): thermal conductivity 34.3 W/(m K) (298 K).", "Measured on MgO (magnesia, Fm-3m): thermal conductivity 37 W/(m K) (298 K).", "Measured on MgO (Fm-3m): thermal conductivity 52 W/(m K) (300 K, handbook value)."], "structure": {"cell": {"a": 3.289, "c": 5.031}, "sites": [["Mg", "2b", "1/3", "2/3", 0], ["O", "2b", "1/3", "2/3", 0.3951]], "relaxed_in": "r²SCAN", "starting_structure": "a calculated one from the Open Quantum Materials Database"}, "ground_state": {"method": "r²SCAN", "program": "dft", "energy_above_hull_meV_per_atom": 114, "magnetic_order": "none"}, "notes_on_the_results": {"notes": ["The conductivity would be 6% higher without four-phonon scattering, and 14% lower in the relaxation-time approximation.", "Our own correction for the longest sound waves, which phono3py's mesh samples poorly, gives 4% of the conductivity.", "By the fitted force constants, the lowest optical mode at Γ is 197 cm⁻¹, moving the atoms mostly perpendicular to c, with 64% of its kinetic energy on Mg and 36% on O; and the lowest mode of the waves that double the cell, at A, is 141 cm⁻¹, moving the atoms mostly perpendicular to c, with 62% of its kinetic energy on Mg and 38% on O. A mode can be low because its atoms are heavy, so these shares needn't show which atom is held most loosely.", "A separate calculation of its harmonic spectrum, by frozen waves, found no imaginary mode at its own wavevectors.", "The remaining notes are on the crystal's structure and ground state.", "The crystal lies 114 meV per atom above another structure of this formula, a measured one (COD 9006768) in space group Fm-3m."]}, "run_times": {"this_property": ["Drawing of randomly displaced supercells: 1 s on 4 vCPUs (AMD EPYC).", "r²SCAN single point, 112 runs: from 3 s (16 atoms, 2×2×2 k-mesh) to 21 s (28 atoms, 16 k-points) on 4 vCPUs, summing to 14 min.", "r²SCAN DFPT permittivity and Born charges with their ground state (4 atoms, 245 k-points, further k-points of its own for the field's response): 6 s on 4 vCPUs (AMD EPYC).", "phono3py and FourPhonon, phonon Boltzmann transport with three-phonon scattering and randomly sampled four-phonon processes, after a fit of force constants to given forces (4 atoms, 3,971 three-phonon q-points): 4.1 min on 16 vCPUs (AMD EPYC).", "Together these used 2.0 vCPU-hours."]}}